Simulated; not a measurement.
{"material": "amorphous Si₆₄La₃₆ oxide", "family": "silicate glasses and oxynitrides", "design": {"base": "Si", "second": "La", "second_percent": 36, "third": null, "third_percent": 0, "fourth": null, "fourth_percent": 0, "nitrogen": 0}, "nominal_atomic_percent": {"La": 12.77, "O": 64.54, "Si": 22.7}, "method": "The learned potential PET-MAD-S 1.6 cooled 6 melts of about 100 atoms (starting temperature 3600 to 4100 K) at 79 to 91 K/ps, with its pressure corrected to DFT's, to 45% of their starting temperature, and then to 300 K in a few ps. r²SCAN+rVV10 then relaxed each glass's atoms and volume at 0 K. Springs kept the hot anions from pairing. So fast a quench leaves more disorder than a real glass has, and the composition may really crystallise or unmix. VASP then calculated the cells in r²SCAN+rVV10 at one k-point, without spin. A cell counts as relaxed if no force is over 0.15 eV/Å. A learned potential proposes how the ions follow a strain or a field, and directions in which it slides are pinned. That can leave one cell's modulus a fifth too high. The moduli are Voigt's averages, an upper bound. Neighbours are counted within 1.32 times the cation's usual distance to its three nearest anions, and their means are over the cations. The mean bond length averages each kind of bond's median. The formation energy is from the elements' crystals and molecules, whose runs had their own cutoff and k-meshes, with no correction. ε∞ and the Born charges are plain r²SCAN's. The spectrum is VASP's r²SCAN+U, with a U of 3 eV on La's 4f shell, in Dudarev's form. It is of independent electrons on a 2×2×2 mesh, with the empty bands raised by HSE06's shift from r²SCAN+U's levels. Tauc's line is fitted where α is 30,000 to 200,000 per cm, and no gap is given where it ends well below the cells' lowest transitions. The index is at 633 nm, from ε∞ in a finite field, with that spectrum's dispersion.", "check_against_measurements": {"summary": "Against measurements on dense films and bulk glasses of oxides and oxynitrides, this method's mean error, and its root-mean-square error in a change, were: density 1% low and 5% (45 cases); Young's modulus 18% low and 21% (29 cases); index 1% high and 3% (34 cases); dielectric constant κ 3% low and 37% (76 cases); Tauc gap 13% low and 23% (31 cases, and 1 with no value). Over amorphous materials of all sorts, they were 1% high and 2% for 50 bond lengths, and 1% high and 13% for 53 coordination numbers. No formation energy or thermal conductivity was compared. Those cases had no U on La, so the Tauc gap and the index with it haven't been compared with measurements.", "properties": {"density": {"bar": "met", "least_change_taken_as_resolved": "12%"}, "Young's modulus": {"bar": "missed, with an error in a change of 21% (23% among films), against a bar of 11% and 64% for predicting no change", "least_change_taken_as_resolved": "26%"}, "refractive index": {"bar": "missed, with an error in a change of 4.1% among films, against a bar of 3.5% and 19% for predicting no change", "least_change_taken_as_resolved": "7%"}, "dielectric constant κ": {"bar": "missed, with an error in a change of 37% (45% among films), against a bar of 15% and 90% for predicting no change", "least_change_taken_as_resolved": "57%"}, "Tauc gap": {"bar": "missed, with an error in a change of 23%, against a bar of 9% and 39% for predicting no change", "least_change_taken_as_resolved": "26%"}, "mean bond length": {"bar": "missed, with an error in a change of 2.7% among films, against a bar of 2% and 22% for predicting no change", "least_change_taken_as_resolved": "4%"}, "mean coordination number": {"bar": "missed, with an error in a change of 13% (15% among films), against a bar of 10% and 69% for predicting no change", "least_change_taken_as_resolved": "17%"}}}, "known_limit": "In the comparison with measurements, five of nine films with much La or Zr had a calculated κ of 1.6 to 1.8 times the measured one, though two of LaLuO₃ had a third too little. So a rise in κ that comes from adding either may not be real.", "density_g_per_cm3": {"mean": 4.003, "standard_error": 0.043, "cells": 6}, "youngs_modulus_gpa": {"mean": 74.308, "standard_error": 3.499, "cells": 6}, "refractive_index": {"mean": 1.719, "standard_error": 0.006, "cells": 4}, "static_dielectric_constant": {"mean": 10.159, "standard_error": 0.06, "cells": 4}, "tauc_gap_ev": {"mean": 6.397, "standard_error": 0.059, "cells": 4}, "mean_coordination": {"mean": 5.137, "standard_error": 0.048, "cells": 6}, "mean_bond_length_angstrom": {"mean": 2.069, "standard_error": 0.008, "cells": 6}, "formation_energy_ev_per_atom": {"mean": -3.283, "standard_error": 0.005, "cells": 6}, "reuss_lower_bound_on_youngs_modulus_gpa": 66.677, "neighbours": {"La": {"O": {"number": 7.132, "median_distance_angstrom": 2.512}}, "O": {"La": {"number": 1.404, "median_distance_angstrom": 2.512}, "Si": {"number": 1.417, "median_distance_angstrom": 1.631}}, "Si": {"O": {"number": 4.022, "median_distance_angstrom": 1.631}}}, "spectrum": {"note": "Near and below the gap it includes the defect states that so fast a quench leaves.", "photon_energy_ev": [5.4, 5.9, 6.4, 6.9, 7.4, 7.9, 8.4, 8.9, 9.4], "epsilon_2": [0.001, 0.01, 0.041, 0.187, 0.57, 1.255, 1.994, 2.656, 2.833]}, "notes_on_the_results": {"remarks": ["HSE06's highest filled and lowest empty levels at Γ, which may be a defect's, lie 5.44, 5.58, 6.02, 5.93 eV apart in the cells. It puts the six levels on each side of the gap 1.17 eV further apart, on average, than r²SCAN+U does.", "Tauc's line is fitted to the cells' mean r²SCAN+U spectrum of independent electrons, raised by that much, where α is 30,000 to 200,000 cm⁻¹. α first reaches 10,000 cm⁻¹ at 6.50 eV and 100,000 cm⁻¹ at 7.40 eV.", "The cells' own indices are 1.709, 1.737, 1.711, 1.721, and those cells' mean density is 3.990 g/cm³."]}, "run_times": ["melt and quench on the learned potential PET-MAD-S 1.6 (with VASP's single points, to correct its pressure), 6 runs (96 to 104 atoms): 4,577 to 7,259 s each on 4 vCPUs (AMD EPYC, Intel Xeon).", "r²SCAN+rVV10 relaxation in VASP, 6 runs (96 to 104 atoms): 460 to 3,489 s each on 16 vCPUs (AMD EPYC).", "r²SCAN response to a field in VASP, 4 runs (96 to 104 atoms): 1,430 to 2,830 s each on 16 vCPUs (AMD EPYC, Intel Xeon).", "r²SCAN+rVV10 force constants in VASP, 4 runs (96 to 104 atoms): 503 to 988 s each on 16 vCPUs (AMD EPYC, Intel Xeon).", "r²SCAN+rVV10 elastic constants in VASP, 6 runs (96 to 104 atoms): 940 to 1,733 s each on 16 vCPUs (AMD EPYC, Intel Xeon).", "HSE06 levels in VASP, 4 runs (96 to 104 atoms): 226 to 469 s each on 16 vCPUs (AMD EPYC).", "r²SCAN response to a field in VASP (again, by damped steps, as the Born charges had missed their sum rule) (96 atoms): 2,952 s on 16 vCPUs (AMD EPYC).", "r²SCAN+U levels in VASP, 4 runs (96 to 104 atoms): 184 to 235 s each on 4 vCPUs (AMD EPYC).", "r²SCAN+U optical spectrum in VASP, 4 runs (96 to 104 atoms): 644 to 1,354 s each on 16 vCPUs (AMD EPYC, Intel Xeon)."]}